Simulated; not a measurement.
{"formula": "Hf2TiN2", "space_group": "Pnma", "property": "electric field gradients and quadrupole couplings", "method": {"name": "r²SCAN", "program": "dft", "known_error": "In our tests on 74 crystals, 83 quadrupole couplings of various elements lay typically 10% from the measured ones, and within 25% four times in five, though small ones can be far off."}, "notes": ["The gradients are for atoms at rest. Vzz is the tensor's principal value of largest size. A coupling is the size of eQVzz/h, for the isotope's tabulated quadrupole moment Q (Stone, IAEA, INDC(NDS)-0833, 2021). A site's number counts its element's sites in the structure's order.", "Spin–orbit coupling is left out, which can move the gradients at and beside Hf. In our tests it moved some heavy elements' by next to nothing, and Bi's in Bi₂Se₃ by over half."], "caution": "Some of these results are doubtful; see the notes after them.", "values": {"sites": {"Hf1": {"Vzz_1e21_V_per_m2": -9.74, "asymmetry": 0.9, "isotope": "177Hf", "quadrupole_coupling_size_MHz": 794, "highest_NQR_line_MHz": 155}, "Hf2": {"Vzz_1e21_V_per_m2": 8.47, "asymmetry": 0.97, "isotope": "177Hf", "quadrupole_coupling_size_MHz": 690, "highest_NQR_line_MHz": 133}, "Ti": {"Vzz_1e21_V_per_m2": -5.02, "asymmetry": 0.41, "isotope": "49Ti", "quadrupole_coupling_size_MHz": 30.0, "highest_NQR_line_MHz": 6.31}, "N1": {"Vzz_1e21_V_per_m2": -2.01, "asymmetry": 0.72, "Vzz_axis": "along its bonds to Hf and Ti", "isotope": "14N", "quadrupole_coupling_size_MHz": 0.993, "highest_NQR_line_MHz": 0.923}, "N2": {"Vzz_1e21_V_per_m2": -2.29, "asymmetry": 0.23, "Vzz_axis": "towards a neighbouring Ti", "isotope": "14N", "quadrupole_coupling_size_MHz": 1.13, "highest_NQR_line_MHz": 0.916}}}, "structure": {"cell": {"a": 6.133, "b": 4.629, "c": 9.153}, "sites": [["Hf", "4c", 0.0685, 0.25, 0.2267], ["Hf", "4c", 0.1584, 0.25, 0.568], ["Ti", "4c", 0.1726, 0.25, 0.8938], ["N", "4c", 0.3602, 0.25, 0.0777], ["N", "4c", 0.4149, 0.25, 0.744]], "relaxed_in": "r²SCAN", "starting_structure": "a calculated one from the Alexandria database"}, "ground_state": {"method": "r²SCAN", "program": "dft", "energy_above_hull_meV_per_atom": 27, "magnetic_order": "none"}, "notes_on_the_results": {"notes": ["By Löwdin's projections, N1's p orbital along the axis of Vzz holds 1.45 electrons, and the two across it 1.40 each on average; N2's p orbital along the axis of Vzz holds 1.43 electrons, and the two across it 1.40 each on average. These counts move charge from anions to cations, so they compare only between sites with like neighbours, and to about 0.03 electron. In our tests an imbalance of under 0.2 electron followed the gradient poorly.", "At Hf1, Hf2 and Ti, a coarser mesh of k-points may change the gradient by up to a quarter, or by 0.04 × 10²¹ V/m² where it is small.", "Where the asymmetry is near 1, Vzz's sign and axis say little."]}, "run_times": {"this_property": ["r²SCAN single point with electric field gradients, 2 runs (20 atoms): 18 s (336 k-points) and 36 s (700 k-points) on 16 vCPUs (AMD EPYC).", "r²SCAN single point (20 atoms, 336 k-points): 37 s on 16 vCPUs (Intel Xeon).", "Together these used 24 vCPU-minutes."]}}